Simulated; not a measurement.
{"material": "amorphous Sb₂₈Si₂₇Se₃₅Te₁₀", "family": "infrared chalcogenide glasses", "design": {"base": "Se", "second": "Sb", "second_percent": 28, "third": "Te", "third_percent": 10, "fourth": "Si", "fourth_percent": 27}, "nominal_atomic_percent": {"Sb": 28.0, "Se": 35.0, "Si": 27.0, "Te": 10.0}, "method": "One cell of this glass, which learned potentials quenched from the melt and DFT then relaxed. One cell's values scatter about the glass's. The melts were cooled under a load, which was chosen to bring six trial glasses near their measured densities. So fast a quench leaves more disorder than a real glass has, and the composition may really crystallise or unmix. VASP then calculated the cells in r²SCAN+rVV10 at one k-point, without spin. A cell counts as relaxed if no force is over 0.15 eV/Å. A learned potential proposes how the ions follow a strain or a field, and directions in which it slides are pinned. That can leave one cell's modulus a fifth too high. The moduli are Voigt's averages, an upper bound. Neighbours are counted within 0.4 Å of the sum of their covalent radii but not across four-membered rings, and their means are over the atoms. The mean bond length averages each kind of bond's median. The formation energy is from the elements' crystals and molecules, whose runs had their own cutoff and k-meshes, with no correction. The electrons' responses are plain r²SCAN's. The spectrum is of independent electrons on a finer mesh, with the empty bands raised by HSE06's shift. Tauc's line is fitted where α is 100,000 to 400,000 per cm. The index is at 1550 nm, from that spectrum alone. The index leaves out the defects' absorption, below the Tauc gap or under 0.25 eV in r²SCAN. A nearly gapless cell's index can be a fifth from the others'.", "check_against_measurements": {"summary": "Against measurements on chalcogenide films and glasses, this method's mean error, and its root-mean-square error in a change, were: density 3% low and 4% (32 cases, and 1 with no value); Young's modulus 14% low and 20% (32 cases); index 7% high and 11% (18 cases); dielectric constant κ 4% high and 24% (8 cases, and 2 with no value); Tauc gap 22% low and 29% (27 cases). Over amorphous materials of all sorts, they were 1% high and 2% for 50 bond lengths, and 1% high and 13% for 53 coordination numbers. Between like materials the Tauc gap did no better than predicting no change. There were too few cases to judge dielectric constant κ. No formation energy or thermal conductivity was compared.", "properties": {"density": {"bar": "met", "least_change_taken_as_resolved": "10%"}, "Young's modulus": {"bar": "missed, with an error in a change of 20%, against a bar of 13% and 44% for predicting no change", "least_change_taken_as_resolved": "22%"}, "refractive index": {"bar": "missed, with an error in a change of 11%, against a bar of 3.5% and 22% for predicting no change", "least_change_taken_as_resolved": "13%"}, "mean bond length": {"bar": "missed, with an error in a change of 2.7% among films, against a bar of 2% and 22% for predicting no change", "least_change_taken_as_resolved": "4%"}, "mean coordination number": {"bar": "missed, with an error in a change of 13% (15% among films), against a bar of 10% and 69% for predicting no change", "least_change_taken_as_resolved": "17%"}}, "failed": {"Tauc gap, between like materials": "an error in a change of 29%, against a bar of 9% and 24% for predicting no change"}}, "atoms_in_the_cell": {"Sb": 28, "Se": 35, "Si": 27, "Te": 10}, "density_g_per_cm3": 4.404, "youngs_modulus_gpa": 23.593, "mean_coordination": 2.84, "mean_bond_length_angstrom": 2.52, "formation_energy_ev_per_atom": -0.143, "refractive_index": 3.368, "tauc_gap_ev": 1.002, "bulk_modulus_gpa": 17.486, "shear_modulus_gpa": 9.251, "hse06_gap_between_levels_at_gamma_ev": 0.501, "failures": ["It gave no response to a field. Its gap in r²SCAN is under 0.25 eV, which is too narrow for a finite field."], "structure_from_the_learned_potential": {"cubic_cell_side_angstrom": 14.51, "positions_angstrom": {"Sb": [[8.701, 13.833, 13.803], [7.7, 10.276, 1.648], [6.022, 8.959, 14.272], [0.429, 13.251, 12.82], [4.765, 7.499, 2.099], [5.684, 9.676, 3.711], [1.482, 12.986, 1.014], [8.964, 7.37, 10.886], [12.073, 13.6, 1.036], [9.847, 11.191, 13.667], [6.824, 12.967, 1.286], [13.951, 10.584, 13.196], [8.526, 5.375, 8.755], [6.952, 13.194, 11.561], [2.838, 8.233, 9.103], [3.631, 10.565, 14.333], [10.883, 7.609, 14.51], [10.024, 5.313, 1.553], [1.602, 10.447, 3.596], [5.058, 3.013, 10.156], [2.771, 12.818, 11.2], [5.934, 6.489, 8.014], [7.184, 5.858, 12.594], [4.778, 13.063, 13.447], [11.549, 6.556, 11.888], [14.293, 0.444, 2.344], [7.699, 10.468, 11.939], [6.961, 7.763, 5.535]], "Se": [[9.74, 0.991, 6.246], [3.468, 12.366, 3.525], [7.689, 2.685, 0.367], [9.812, 13.54, 9.855], [14.13, 2.125, 6.68], [11.929, 0.93, 12.24], [0.061, 6.009, 8.819], [4.601, 1.47, 1.534], [11.557, 2.908, 8.954], [4.454, 11.853, 7.547], [8.165, 10.67, 8.359], [13.256, 7.301, 1.048], [13.423, 13.964, 9.123], [8.988, 4.405, 5.058], [1.31, 9.008, 11.092], [1.756, 1.8, 13.716], [1.836, 5.335, 5.53], [8.55, 2.061, 10.984], [12.508, 5.174, 5.673], [4.359, 4.715, 14.384], [12.371, 3.661, 0.014], [0.929, 11.547, 7.678], [7.48, 12.51, 5.264], [6.457, 2.417, 7.184], [14.0, 8.281, 5.955], [5.22, 4.502, 4.384], [0.998, 5.399, 13.171], [11.04, 11.977, 6.675], [7.556, 6.24, 2.077], [2.661, 0.442, 8.318], [10.771, 8.271, 3.881], [10.484, 7.956, 7.338], [7.381, 1.196, 3.659], [2.699, 1.308, 4.591], [5.135, 1.609, 12.344]], "Si": [[7.227, 5.59, 4.196], [1.759, 4.482, 9.179], [8.052, 2.356, 5.513], [8.887, 4.458, 13.927], [3.18, 0.27, 0.209], [11.904, 13.645, 10.84], [11.857, 11.555, 11.988], [7.401, 4.06, 10.673], [1.927, 1.847, 6.675], [14.008, 5.258, 0.387], [2.565, 13.049, 7.099], [10.916, 4.222, 12.744], [2.798, 3.952, 7.115], [5.485, 2.717, 14.306], [2.813, 10.254, 7.497], [2.186, 3.93, 14.49], [14.443, 6.093, 6.531], [11.924, 7.387, 5.659], [10.228, 11.561, 8.788], [8.988, 11.091, 6.232], [8.864, 14.219, 4.545], [3.071, 10.322, 11.793], [10.793, 2.558, 11.102], [2.127, 13.619, 4.889], [13.555, 1.756, 8.877], [9.312, 8.849, 5.574], [5.175, 4.295, 6.704]], "Te": [[2.109, 8.415, 1.672], [11.827, 10.051, 9.968], [3.601, 5.338, 10.72], [14.166, 13.293, 4.595], [5.017, 9.215, 10.581], [10.373, 12.741, 3.157], [0.995, 4.309, 2.164], [12.997, 10.957, 1.324], [0.72, 2.627, 10.531], [2.964, 8.805, 5.46]]}}, "structure_relaxed_by_dft": {"cubic_cell_side_angstrom": 14.573, "positions_angstrom": {"Sb": [[8.68, 13.946, 13.963], [7.577, 10.36, 1.68], [5.852, 8.88, 14.521], [0.481, 13.405, 12.868], [4.539, 7.557, 2.318], [5.673, 9.71, 3.832], [1.462, 13.179, 1.046], [8.945, 7.417, 10.705], [12.143, 13.65, 1.107], [9.958, 11.372, 13.886], [6.746, 13.091, 1.37], [14.019, 10.746, 13.259], [8.544, 5.295, 8.648], [7.038, 13.114, 11.68], [2.93, 8.259, 9.347], [3.606, 10.666, 14.52], [10.861, 7.796, 14.401], [10.013, 5.517, 1.401], [1.496, 10.305, 4.023], [5.122, 2.908, 10.2], [2.767, 12.857, 11.218], [5.997, 6.517, 7.958], [7.163, 5.961, 12.469], [4.78, 13.063, 13.529], [11.528, 6.663, 11.804], [14.292, 0.493, 2.443], [7.835, 10.453, 12.214], [7.055, 7.751, 5.508]], "Se": [[9.768, 0.949, 6.164], [3.365, 12.205, 3.649], [7.687, 2.905, 0.424], [9.856, 13.637, 9.9], [14.26, 2.148, 6.677], [12.018, 1.026, 12.241], [0.195, 6.025, 8.815], [4.636, 1.541, 1.509], [11.614, 2.915, 8.924], [4.457, 11.887, 7.682], [8.222, 10.659, 8.45], [13.268, 7.436, 0.784], [13.485, 14.044, 9.135], [9.097, 4.316, 4.82], [1.361, 9.009, 11.31], [1.81, 1.854, 13.697], [1.859, 5.258, 5.466], [8.608, 2.097, 11.044], [12.62, 5.18, 5.71], [4.369, 4.781, 14.401], [12.324, 3.779, 14.492], [0.929, 11.518, 7.699], [7.527, 12.465, 5.288], [6.57, 2.476, 7.166], [14.089, 8.288, 6.058], [5.32, 4.485, 4.33], [0.981, 5.443, 13.087], [11.075, 11.987, 6.765], [7.548, 6.381, 1.998], [2.661, 0.419, 8.372], [10.853, 8.271, 3.933], [10.578, 7.965, 7.395], [7.34, 1.044, 3.632], [2.737, 1.199, 4.611], [5.278, 1.564, 12.42]], "Si": [[7.335, 5.586, 4.103], [1.836, 4.44, 9.154], [8.091, 2.319, 5.406], [8.85, 4.573, 13.854], [3.219, 0.321, 0.184], [11.96, 13.776, 10.863], [11.889, 11.758, 12.11], [7.432, 4.066, 10.641], [1.998, 1.813, 6.689], [14.006, 5.353, 0.209], [2.568, 13.062, 7.18], [10.906, 4.343, 12.689], [2.865, 3.942, 7.068], [5.51, 2.782, 14.341], [2.843, 10.25, 7.698], [2.194, 3.997, 14.426], [0.007, 6.081, 6.529], [12.017, 7.388, 5.711], [10.256, 11.619, 8.889], [9.031, 11.093, 6.319], [8.882, 14.181, 4.511], [3.105, 10.398, 11.968], [10.856, 2.621, 11.089], [2.103, 13.592, 4.958], [13.623, 1.764, 8.857], [9.402, 8.863, 5.635], [5.238, 4.302, 6.637]], "Te": [[1.895, 8.503, 1.951], [11.879, 10.175, 10.126], [3.688, 5.245, 10.733], [14.184, 13.315, 4.641], [5.109, 9.273, 10.82], [10.449, 12.713, 3.191], [0.93, 4.422, 2.006], [13.228, 11.054, 1.405], [0.749, 2.616, 10.51], [3.065, 8.68, 5.749]]}}, "run_times": ["melt and quench on a learned NEP in LAMMPS, and an anneal on PET-MAD-S 1.6, 6 runs (100 atoms): 1,119 to 1,245 s each on 4 vCPUs (AMD EPYC).", "r²SCAN+rVV10 relaxation in VASP, 6 runs (100 atoms): 448 to 932 s each on 16 vCPUs (AMD EPYC, Intel Xeon).", "r²SCAN response to a field in VASP, with no result, 2 runs: 104 to 108 s each on 16 vCPUs (AMD EPYC).", "r²SCAN+rVV10 elastic constants in VASP, 6 runs (100 atoms): 775 to 1,178 s each on 16 vCPUs (AMD EPYC, Intel Xeon).", "HSE06 levels in VASP, 4 runs (100 atoms): 145 to 199 s each on 16 vCPUs (AMD EPYC, Intel Xeon).", "r²SCAN optical spectrum in VASP, 4 runs (100 atoms): 341 to 1,039 s each on 16 vCPUs (AMD EPYC, Intel Xeon).", "r²SCAN response to a field in VASP, 2 runs (100 atoms): 3,181 to 6,173 s each on 16 vCPUs (AMD EPYC).", "r²SCAN+rVV10 force constants in VASP, 2 runs (100 atoms): 442 to 639 s each on 16 vCPUs (AMD EPYC, Intel Xeon)."]}